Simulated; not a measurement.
{"formula": "BaMoO3", "space_group": "C222_1", "property": "infrared spectrum", "method": {"name": "r²SCAN+U (U = 2.7 eV on Mo), from the harmonic vibrations at Γ and the Born charges, with those charges from Berry phases, and with the electronic permittivity in PBEsol+U (U = 4.38 eV on Mo)", "program": "dft", "known_error": "In our tests of r²SCAN on 200 measured infrared and Raman lines of 41 crystals, half of the frequencies were within 1.6% and nine in ten within 7%, soft ones worst, but no intensity was compared with a measurement; none of those tests was on a magnet."}, "notes": ["By symmetry, the optical modes are 13A, seen in Raman spectra alone; and 16B1 + 14B2 + 14B3, seen in both Raman and infrared spectra.", "Only a few kinds of bond are examined in naming a mode's motion, so it may also stretch others.", "The magnetic order has less symmetry than the atoms, and the modes are averaged over its domains, so any splitting that it causes is left out.", "The lines are at their harmonic, transverse frequencies. Stability away from Γ wasn't calculated. Intensities are areas, averaged over directions and for a mole of the formula as it's written. A relative one has the largest as 100, and is null where symmetry forbids the line. Brackets give the direction of the field that is absorbed. Only the main shares of the kinetic energy are given.", "The remaining notes are on the crystal's structure and ground state.", "The gap in r²SCAN+U may be too narrow, but a U on Mo or W can also open a gap in a crystal that is really a metal.", "r²SCAN+U can choose the wrong magnetic order, or give one to a crystal that really has none.", "With a U, an order of the d orbitals can distort a crystal far more than it really does."], "caution": "Some of these results are doubtful; see the notes after them.", "values": {"infrared_active_lines": 44, "strongest_line_cm-1": 514, "its_intensity_km_per_mol": 688, "total_intensity_km_per_mol": 5587, "highest_polar_longitudinal_frequency_cm-1": 725, "lines": [{"frequency_cm-1": 30, "symmetry": "B1 (∥ c)", "relative_intensity": 9, "raman_active": true, "kinetic_energy": "Ba 71%, Mo 18%"}, {"frequency_cm-1": 35, "symmetry": "B1 (∥ c)", "relative_intensity": 0, "raman_active": true, "kinetic_energy": "O 35%, Mo 33%, Ba 32%"}, {"frequency_cm-1": 40, "symmetry": "A", "relative_intensity": null, "raman_active": true, "kinetic_energy": "O 36%, Ba 33%, Mo 31%"}, {"frequency_cm-1": 53, "symmetry": "B2 (∥ b)", "relative_intensity": 0, "raman_active": true, "kinetic_energy": "Ba 99%"}, {"frequency_cm-1": 74, "symmetry": "B3 (∥ a)", "relative_intensity": 0, "raman_active": true, "kinetic_energy": "O 99%"}, {"frequency_cm-1": 83, "symmetry": "A", "relative_intensity": null, "raman_active": true, "kinetic_energy": "Ba 96%"}, {"frequency_cm-1": 83, "symmetry": "B1 (∥ c)", "relative_intensity": 0, "raman_active": true, "kinetic_energy": "Ba 96%"}, {"frequency_cm-1": 98, "symmetry": "B3 (∥ a)", "relative_intensity": 0, "raman_active": true, "kinetic_energy": "Ba 94%"}, {"frequency_cm-1": 102, "symmetry": "B2 (∥ b)", "relative_intensity": 3, "raman_active": true, "kinetic_energy": "Ba 90%"}, {"frequency_cm-1": 102, "symmetry": "B3 (∥ a)", "relative_intensity": 3, "raman_active": true, "kinetic_energy": "Ba 92%"}, {"frequency_cm-1": 111, "symmetry": "B1 (∥ c)", "relative_intensity": 0, "raman_active": true, "kinetic_energy": "Ba 71%, O 20%"}, {"frequency_cm-1": 116, "symmetry": "B2 (∥ b)", "relative_intensity": 21, "raman_active": true, "kinetic_energy": "Ba 60%, Mo 23%, O 17%"}, {"frequency_cm-1": 118, "symmetry": "A", "relative_intensity": null, "raman_active": true, "kinetic_energy": "Ba 66%, O 21%"}, {"frequency_cm-1": 120, "symmetry": "B1 (∥ c)", "relative_intensity": 8, "raman_active": true, "kinetic_energy": "Ba 76%"}, {"frequency_cm-1": 122, "symmetry": "B3 (∥ a)", "relative_intensity": 21, "raman_active": true, "kinetic_energy": "Ba 57%, Mo 24%, O 18%"}, {"frequency_cm-1": 143, "symmetry": "B1 (∥ c)", "relative_intensity": 4, "raman_active": true, "kinetic_energy": "O 89%"}, {"frequency_cm-1": 155, "symmetry": "B2 (∥ b)", "relative_intensity": 2, "raman_active": true, "kinetic_energy": "Mo 66%, O 34%"}, {"frequency_cm-1": 187, "symmetry": "A", "relative_intensity": null, "raman_active": true, "kinetic_energy": "Mo 55%, O 42%"}, {"frequency_cm-1": 191, "symmetry": "B3 (∥ a)", "relative_intensity": 0, "raman_active": true, "kinetic_energy": "O 89%"}, {"frequency_cm-1": 194, "symmetry": "B1 (∥ c)", "relative_intensity": 0, "raman_active": true, "kinetic_energy": "Mo 55%, O 42%"}, {"frequency_cm-1": 198, "symmetry": "B2 (∥ b)", "relative_intensity": 0, "raman_active": true, "kinetic_energy": "O 88%"}, {"frequency_cm-1": 202, "symmetry": "A", "relative_intensity": null, "raman_active": true, "kinetic_energy": "O 100%"}, {"frequency_cm-1": 209, "symmetry": "B3 (∥ a)", "relative_intensity": 0, "raman_active": true, "kinetic_energy": "Mo 71%, O 26%"}, {"frequency_cm-1": 219, "symmetry": "B3 (∥ a)", "relative_intensity": 0, "raman_active": true, "kinetic_energy": "O 56%, Mo 44%"}, {"frequency_cm-1": 233, "symmetry": "A", "relative_intensity": null, "raman_active": true, "kinetic_energy": "Mo 70%, O 30%"}, {"frequency_cm-1": 239, "symmetry": "B1 (∥ c)", "relative_intensity": 15, "raman_active": true, "kinetic_energy": "O 58%, Mo 42%"}, {"frequency_cm-1": 254, "symmetry": "B2 (∥ b)", "relative_intensity": 1, "raman_active": true, "kinetic_energy": "Mo 95%"}, {"frequency_cm-1": 264, "symmetry": "A", "relative_intensity": null, "raman_active": true, "kinetic_energy": "O 53%, Mo 47%"}, {"frequency_cm-1": 265, "symmetry": "B3 (∥ a)", "relative_intensity": 0, "raman_active": true, "kinetic_energy": "Mo 52%, O 48%"}, {"frequency_cm-1": 279, "symmetry": "B1 (∥ c)", "relative_intensity": 8, "raman_active": true, "kinetic_energy": "O 98%"}, {"frequency_cm-1": 299, "symmetry": "B2 (∥ b)", "relative_intensity": 1, "raman_active": true, "kinetic_energy": "O 94%"}, {"frequency_cm-1": 308, "symmetry": "A", "relative_intensity": null, "raman_active": true, "kinetic_energy": "O 68%, Mo 32%"}, {"frequency_cm-1": 315, "symmetry": "B1 (∥ c)", "relative_intensity": 91, "raman_active": true, "kinetic_energy": "O 74%, Mo 26%"}, {"frequency_cm-1": 315, "symmetry": "B3 (∥ a)", "relative_intensity": 10, "raman_active": true, "kinetic_energy": "O 91%"}, {"frequency_cm-1": 327, "symmetry": "B2 (∥ b)", "relative_intensity": 32, "raman_active": true, "kinetic_energy": "O 83%, Mo 16%"}, {"frequency_cm-1": 336, "symmetry": "A", "relative_intensity": null, "raman_active": true, "kinetic_energy": "O 77%, Mo 23%"}, {"frequency_cm-1": 357, "symmetry": "B1 (∥ c)", "relative_intensity": 36, "raman_active": true, "kinetic_energy": "O 72%, Mo 27%"}, {"frequency_cm-1": 363, "symmetry": "B3 (∥ a)", "relative_intensity": 13, "raman_active": true, "kinetic_energy": "O 91%"}, {"frequency_cm-1": 373, "symmetry": "B2 (∥ b)", "relative_intensity": 0, "raman_active": true, "kinetic_energy": "O 95%"}, {"frequency_cm-1": 385, "symmetry": "B3 (∥ a)", "relative_intensity": 6, "raman_active": true, "kinetic_energy": "O 95%", "motion": "stretches Mo–O"}, {"frequency_cm-1": 391, "symmetry": "B1 (∥ c)", "relative_intensity": 65, "raman_active": true, "kinetic_energy": "O 94%", "motion": "stretches Mo–O"}, {"frequency_cm-1": 399, "symmetry": "A", "relative_intensity": null, "raman_active": true, "kinetic_energy": "O 99%", "motion": "stretches Mo–O"}, {"frequency_cm-1": 399, "symmetry": "B2 (∥ b)", "relative_intensity": 5, "raman_active": true, "kinetic_energy": "O 96%", "motion": "stretches Mo–O"}, {"frequency_cm-1": 405, "symmetry": "B1 (∥ c)", "relative_intensity": 50, "raman_active": true, "kinetic_energy": "O 98%", "motion": "stretches Mo–O"}, {"frequency_cm-1": 514, "symmetry": "B2 (∥ b)", "relative_intensity": 100, "raman_active": true, "kinetic_energy": "O 84%, Mo 16%", "motion": "stretches Mo–O"}, {"frequency_cm-1": 517, "symmetry": "B3 (∥ a)", "relative_intensity": 84, "raman_active": true, "kinetic_energy": "O 84%, Mo 16%", "motion": "stretches Mo–O"}, {"frequency_cm-1": 526, "symmetry": "A", "relative_intensity": null, "raman_active": true, "kinetic_energy": "O 86%", "motion": "stretches Mo–O"}, {"frequency_cm-1": 541, "symmetry": "B3 (∥ a)", "relative_intensity": 38, "raman_active": true, "kinetic_energy": "O 84%, Mo 16%", "motion": "stretches Mo–O"}, {"frequency_cm-1": 541, "symmetry": "B1 (∥ c)", "relative_intensity": 5, "raman_active": true, "kinetic_energy": "O 86%", "motion": "stretches Mo–O"}, {"frequency_cm-1": 589, "symmetry": "B1 (∥ c)", "relative_intensity": 4, "raman_active": true, "kinetic_energy": "O 97%", "motion": "stretches Mo–O"}, {"frequency_cm-1": 598, "symmetry": "B2 (∥ b)", "relative_intensity": 0, "raman_active": true, "kinetic_energy": "O 86%", "motion": "stretches Mo–O"}, {"frequency_cm-1": 605, "symmetry": "A", "relative_intensity": null, "raman_active": true, "kinetic_energy": "O 95%", "motion": "stretches Mo–O"}, {"frequency_cm-1": 608, "symmetry": "B2 (∥ b)", "relative_intensity": 91, "raman_active": true, "kinetic_energy": "O 98%", "motion": "stretches Mo–O"}, {"frequency_cm-1": 623, "symmetry": "B3 (∥ a)", "relative_intensity": 49, "raman_active": true, "kinetic_energy": "O 99%", "motion": "stretches Mo–O"}, {"frequency_cm-1": 623, "symmetry": "A", "relative_intensity": null, "raman_active": true, "kinetic_energy": "O 94%", "motion": "stretches Mo–O"}, {"frequency_cm-1": 682, "symmetry": "B1 (∥ c)", "relative_intensity": 25, "raman_active": true, "kinetic_energy": "O 99%", "motion": "stretches Mo–O"}, {"frequency_cm-1": 710, "symmetry": "B2 (∥ b)", "relative_intensity": 8, "raman_active": true, "kinetic_energy": "O 97%", "motion": "stretches Mo–O"}]}, "structure": {"cell": {"a": 5.899, "b": 10.099, "c": 9.685}, "sites": [["Ba", "4a", 0.0025, 0, 0], ["Ba", "4b", 0, 0.6729, 0.25], ["Mo", "8c", 0.0001, 0.3361, 0.3862], ["O", "4a", 0.5036, 0, 0], ["O", "4b", 0, 0.182, 0.25], ["O", "8c", 0.2337, 0.4132, 0.2568], ["O", "8c", 0.247, 0.2509, 0.0056]], "relaxed_in": "r²SCAN+U (U = 2.7 eV on Mo)", "starting_structure": "a calculated one from the Open Quantum Materials Database"}, "ground_state": {"method": "r²SCAN+U", "program": "dft", "energy_above_hull_meV_per_atom": 73, "magnetic_order": "antiferromagnetic"}, "notes_on_the_results": {"notes": ["HSE06 gave no electronic permittivity. One of its runs stopped before its end. So PBEsol stood in for HSE06, with a U of 4.38 eV on Mo. In our tests PBEsol+U's value was 8 to 34% above HSE06's in seven magnets, and 81% in one with a narrow gap, so it doesn't compare well with another crystal's in HSE06.", "The second strongest line, at 608 cm⁻¹, is 91% as strong as the strongest, so a small error could make them change places.", "The Born charges, as means over directions and each element's atoms, are 2.91 for Ba, 4.84 for Mo and −2.58 for O. A line's dipole needn't follow from the mean Born charges, since their principal values run from 3.57 to 6.20 for Mo and from −5.50 to −1.34 for O.", "The polar mode at 30 cm⁻¹ is so soft that it would need more k-points than we allow.", "The remaining notes are on the crystal's structure and ground state.", "The crystal's relaxation began in space group P6_3/mmc with 20 atoms in the primitive cell, and didn't keep that symmetry.", "The crystal lies 73 meV per atom above another structure of this formula, one built by analogy with a form of SrMoO₃, in space group P4/mmm.", "Another structure of this formula, one from the Materials Project in space group P4/mmm, lies 54 meV per atom below the crystal.", "A U works against bonds between atoms of Mo or W, and favours moments in their place: in our tests with r²SCAN, it removed the pairs of MoO₂'s measured structure, and took the real La₂Mo₂O₇ from 9 to 67 meV per atom above the hull. This crystal has such bonds, so its energy above the hull is probably too high. Here such atoms have moments and lie near enough to bond, so those moments, the structure and any gap may be false."]}, "run_times": {"this_property": ["r²SCAN+U finite-difference Γ-point phonons with their ground state (40 atoms, 54 k-points, spin-polarised): 56 min on 16 vCPUs (AMD EPYC).", "r²SCAN+U single point with Berry-phase polarisation, 61 runs (40 atoms, 112 k-points, spin-polarised): 86 s to 5.0 min each on 16 vCPUs (AMD EPYC), summing to 3.4 h.", "HSE06 single point (40 atoms, 16 k-points, spin-polarised): 2.3 h on 16 vCPUs (AMD EPYC).", "HSE06 DFPT permittivity and Born charges with their ground state, unfinished (40 atoms, 16 k-points, spin-polarised): 10 h on 32 vCPUs (AMD EPYC).", "PBEsol+U single point, 2 runs (40 atoms, 16 k-points, spin-polarised): 50 to 67 s each on 4 vCPUs (AMD EPYC).", "PBEsol+U search for the lowest filling of the orbitals (40 atoms, 6 k-points, spin-polarised, light settings): 11 min on 4 vCPUs (AMD EPYC).", "PBEsol+U single point (40 atoms, 72 k-points, spin-polarised): 69 s on 16 vCPUs (AMD EPYC).", "PBEsol+U single point with band energies, 3 runs (40 atoms, 72 k-points, spin-polarised): from 78 s (bands at 24 k-points) to 2.3 min (bands at 69 k-points) on 16 vCPUs (AMD EPYC), summing to 5.2 min.", "PBEsol+U DFPT permittivity and Born charges with their ground state (40 atoms, 54 k-points, further k-points of its own for the field's response, spin-polarised): 4.1 min on 16 vCPUs (AMD EPYC).", "Together these used 430 vCPU-hours."]}}